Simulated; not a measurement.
{"series": "Au adatoms at steps of Pd", "what_changes": "the step", "about": "These values are gathered from the members' own records, and the series may have further members that aren't given here. A pair of members is compared in the methods that have both. The methods disagree on it if two put it in opposite orders, each by more than any stated margin, and it's otherwise too close to tell if one is within that margin. Signs are counted likewise. A percentage is null where the mean size is within the margin. Agreement between methods doesn't show that they're right.", "quantities": [{"quantity": "barrier for hopping along the step's foot, in eV", "methods_and_checks": ["Plane-wave PAW in the DFT code. Sites and paths were searched on a learned potential that was corrected to each member's first method, and were converged in every semilocal one, while any hybrid's values are single points. The steps lie only four to six rows apart, and wider terraces weren't tried. That, the slab's thinness and its k-mesh can each move a small value by a large part of itself. A barrier for hopping is the highest saddle on the lowest route that was found from the adatom's lowest site to a copy of it, less that site's energy. Against 5 measured barriers along steps, r²SCAN+rVV10's median error is 35% (0.27 eV), and against 10 measured Ehrlich–Schwoebel barriers it is 0.15 eV (120% of their mean size), with 0.68 eV the worst. PBEsol's are 39% and 136%, and RPBE's 30% and 98%. Always guessing the median measured value would err by 18% and 0.05 eV (44%), so both miss our marks. It was noticed afterwards that one measured descent probably counts from a trap at the step's brink. Counted so, r²SCAN+rVV10's median error falls to 0.10 eV (85%), which still misses. Real steps have kinks, at which descent can be easier."], "members": [{"member": "a B step (with a triangular microfacet) of Pd(111)", "note": "Its own record lists a doubt.", "PBEsol": 0.517, "r²SCAN+rVV10": 0.501, "RPBE": 0.39}, {"member": "a close-packed step of Pd(100)", "note": "Its own record lists a doubt.", "PBEsol": 0.428, "r²SCAN+rVV10": 0.416, "RPBE": 0.323}, {"member": "an A step (with a square microfacet) of Pd(111)", "note": "Its own record lists a doubt.", "PBEsol": 0.441, "r²SCAN+rVV10": 0.392, "RPBE": 0.333}], "agreement": {"margin": 0.02, "all methods": {"on_each_member's_sign": {"agree": 3, "disagree": 0}, "on_each_pair's_order": {"agree": 2, "disagree": 0, "too_close_to_tell": 1}}, "r²SCAN+rVV10 against PBEsol": {"on_each_member's_sign": {"agree": 3, "disagree": 0}, "on_each_pair's_order": {"agree": 2, "disagree": 0, "too_close_to_tell": 1}, "mean_difference": -0.0257, "mean_absolute_difference_as_percent_of_the_mean_size": 5.6, "mean_absolute_difference_in_changes_between_members_as_percent_of_their_mean_size": 41.6}, "RPBE against PBEsol": {"on_each_member's_sign": {"agree": 3, "disagree": 0}, "on_each_pair's_order": {"agree": 2, "disagree": 0, "too_close_to_tell": 1}, "mean_difference": -0.113, "mean_absolute_difference_as_percent_of_the_mean_size": 24.5, "mean_absolute_difference_in_changes_between_members_as_percent_of_their_mean_size": 24.7}}}, {"quantity": "Ehrlich–Schwoebel barrier, by a hop, in eV", "methods_and_checks": ["Plane-wave PAW in the DFT code. Sites and paths were searched on a learned potential that was corrected to each member's first method, and were converged in every semilocal one, while any hybrid's values are single points. The steps lie only four to six rows apart, and wider terraces weren't tried. That, the slab's thinness and its k-mesh can each move a small value by a large part of itself. An Ehrlich–Schwoebel barrier is the descent's saddle less that of the terrace's hop. Against 5 measured barriers along steps, r²SCAN+rVV10's median error is 35% (0.27 eV), and against 10 measured Ehrlich–Schwoebel barriers it is 0.15 eV (120% of their mean size), with 0.68 eV the worst. PBEsol's are 39% and 136%, and RPBE's 30% and 98%. Always guessing the median measured value would err by 18% and 0.05 eV (44%), so both miss our marks. It was noticed afterwards that one measured descent probably counts from a trap at the step's brink. Counted so, r²SCAN+rVV10's median error falls to 0.10 eV (85%), which still misses. Real steps have kinks, at which descent can be easier."], "members": [{"member": "a B step (with a triangular microfacet) of Pd(111)", "note": "Its own record lists a doubt.", "PBEsol": 0.359, "r²SCAN+rVV10": 0.382, "RPBE": 0.213}, {"member": "a close-packed step of Pd(100)", "note": "Its own record lists a doubt.", "PBEsol": 0.124, "r²SCAN+rVV10": 0.228, "RPBE": 0.08}, {"member": "an A step (with a square microfacet) of Pd(111)", "note": "Its own record lists a doubt.", "PBEsol": 0.215, "r²SCAN+rVV10": 0.297, "RPBE": 0.13}], "agreement": {"margin": 0.02, "all methods": {"on_each_member's_sign": {"agree": 3, "disagree": 0}, "on_each_pair's_order": {"agree": 3, "disagree": 0}}, "r²SCAN+rVV10 against PBEsol": {"on_each_member's_sign": {"agree": 3, "disagree": 0}, "on_each_pair's_order": {"agree": 3, "disagree": 0}, "mean_difference": 0.0697, "mean_absolute_difference_as_percent_of_the_mean_size": 29.9, "mean_absolute_difference_in_changes_between_members_as_percent_of_their_mean_size": 34.5}, "RPBE against PBEsol": {"on_each_member's_sign": {"agree": 3, "disagree": 0}, "on_each_pair's_order": {"agree": 3, "disagree": 0}, "mean_difference": -0.0917, "mean_absolute_difference_as_percent_of_the_mean_size": 39.4, "mean_absolute_difference_in_changes_between_members_as_percent_of_their_mean_size": 43.4}}}, {"quantity": "Ehrlich–Schwoebel barrier, by exchange, in eV", "methods_and_checks": ["Plane-wave PAW in the DFT code. Sites and paths were searched on a learned potential that was corrected to each member's first method, and were converged in every semilocal one, while any hybrid's values are single points. The steps lie only four to six rows apart, and wider terraces weren't tried. That, the slab's thinness and its k-mesh can each move a small value by a large part of itself. An Ehrlich–Schwoebel barrier is the descent's saddle less that of the terrace's hop. Against 5 measured barriers along steps, r²SCAN+rVV10's median error is 35% (0.27 eV), and against 10 measured Ehrlich–Schwoebel barriers it is 0.15 eV (120% of their mean size), with 0.68 eV the worst. PBEsol's are 39% and 136%, and RPBE's 30% and 98%. Always guessing the median measured value would err by 18% and 0.05 eV (44%), so both miss our marks. It was noticed afterwards that one measured descent probably counts from a trap at the step's brink. Counted so, r²SCAN+rVV10's median error falls to 0.10 eV (85%), which still misses. Real steps have kinks, at which descent can be easier."], "members": [{"member": "a B step (with a triangular microfacet) of Pd(111)", "note": "Its own record lists a doubt.", "PBEsol": 0.268, "r²SCAN+rVV10": 0.229, "RPBE": 0.243}, {"member": "a close-packed step of Pd(100)", "note": "Its own record lists a doubt.", "PBEsol": 0.3, "r²SCAN+rVV10": 0.295, "RPBE": 0.364}, {"member": "an A step (with a square microfacet) of Pd(111)", "note": "Its own record lists a doubt.", "PBEsol": 0.332, "r²SCAN+rVV10": 0.341, "RPBE": 0.338}], "agreement": {"margin": 0.02, "all methods": {"on_each_member's_sign": {"agree": 3, "disagree": 0}, "on_each_pair's_order": {"agree": 2, "disagree": 1}}, "r²SCAN+rVV10 against PBEsol": {"on_each_member's_sign": {"agree": 3, "disagree": 0}, "on_each_pair's_order": {"agree": 3, "disagree": 0}, "mean_difference": -0.0117, "mean_absolute_difference_as_percent_of_the_mean_size": 5.9, "mean_absolute_difference_in_changes_between_members_as_percent_of_their_mean_size": 75.0}, "RPBE against PBEsol": {"on_each_member's_sign": {"agree": 3, "disagree": 0}, "on_each_pair's_order": {"agree": 2, "disagree": 1}, "mean_difference": 0.015, "mean_absolute_difference_as_percent_of_the_mean_size": 10.6, "mean_absolute_difference_in_changes_between_members_as_percent_of_their_mean_size": 139.1}}}, {"quantity": "energy at the step's foot, from the terrace, in eV", "methods_and_checks": ["Plane-wave PAW in the DFT code. Sites and paths were searched on a learned potential that was corrected to each member's first method, and were converged in every semilocal one, while any hybrid's values are single points. The steps lie only four to six rows apart, and wider terraces weren't tried. That, the slab's thinness and its k-mesh can each move a small value by a large part of itself. It is negative where the step's foot binds the adatom more strongly than the terrace does. It wasn't checked against measurements."], "members": [{"member": "a B step (with a triangular microfacet) of Pd(111)", "note": "Its own record lists a doubt.", "PBEsol": -0.732, "r²SCAN+rVV10": -0.764, "RPBE": -0.485}, {"member": "a close-packed step of Pd(100)", "note": "Its own record lists a doubt.", "PBEsol": -0.316, "r²SCAN+rVV10": -0.332, "RPBE": -0.186}, {"member": "an A step (with a square microfacet) of Pd(111)", "note": "Its own record lists a doubt.", "PBEsol": -0.8, "r²SCAN+rVV10": -0.772, "RPBE": -0.542}], "agreement": {"margin": 0.02, "all methods": {"on_each_member's_sign": {"agree": 3, "disagree": 0}, "on_each_pair's_order": {"agree": 2, "disagree": 0, "too_close_to_tell": 1}}, "r²SCAN+rVV10 against PBEsol": {"on_each_member's_sign": {"agree": 3, "disagree": 0}, "on_each_pair's_order": {"agree": 2, "disagree": 0, "too_close_to_tell": 1}, "mean_difference": -0.00667, "mean_absolute_difference_as_percent_of_the_mean_size": 4.1, "mean_absolute_difference_in_changes_between_members_as_percent_of_their_mean_size": 12.4}, "RPBE against PBEsol": {"on_each_member's_sign": {"agree": 3, "disagree": 0}, "on_each_pair's_order": {"agree": 3, "disagree": 0}, "mean_difference": 0.212, "mean_absolute_difference_as_percent_of_the_mean_size": 34.4, "mean_absolute_difference_in_changes_between_members_as_percent_of_their_mean_size": 26.4}}}, {"quantity": "adsorption energy at the step's foot, in eV", "methods_and_checks": ["Plane-wave PAW in the DFT code. Sites and paths were searched on a learned potential that was corrected to each member's first method, and were converged in every semilocal one, while any hybrid's values are single points. The steps lie only four to six rows apart, and wider terraces weren't tried. That, the slab's thinness and its k-mesh can each move a small value by a large part of itself. An adsorption energy is from the clean slab and the free atom, and is negative where the atom binds. Against 26 measured adsorption energies of metal atoms, nearly all on metals, r²SCAN+rVV10's median error is 26% (0.53 eV; always guessing the measured median gives 15%), and it binds too strongly in 21. That misses our mark of 10%."], "members": [{"member": "a B step (with a triangular microfacet) of Pd(111)", "note": "Its own record lists a doubt.", "PBEsol": -3.835, "r²SCAN+rVV10": -3.95, "RPBE": -2.665}, {"member": "a close-packed step of Pd(100)", "note": "Its own record lists a doubt.", "PBEsol": -3.921, "r²SCAN+rVV10": -4.007, "RPBE": -2.742}, {"member": "an A step (with a square microfacet) of Pd(111)", "note": "Its own record lists a doubt.", "PBEsol": -3.9, "r²SCAN+rVV10": -3.993, "RPBE": -2.731}], "agreement": {"margin": 0.02, "all methods": {"on_each_member's_sign": {"agree": 3, "disagree": 0}, "on_each_pair's_order": {"agree": 2, "disagree": 0, "too_close_to_tell": 1}}, "r²SCAN+rVV10 against PBEsol": {"on_each_member's_sign": {"agree": 3, "disagree": 0}, "on_each_pair's_order": {"agree": 2, "disagree": 0, "too_close_to_tell": 1}, "mean_difference": -0.098, "mean_absolute_difference_as_percent_of_the_mean_size": 2.5, "mean_absolute_difference_in_changes_between_members_as_percent_of_their_mean_size": 33.7}, "RPBE against PBEsol": {"on_each_member's_sign": {"agree": 3, "disagree": 0}, "on_each_pair's_order": {"agree": 2, "disagree": 0, "too_close_to_tell": 1}, "mean_difference": 1.17, "mean_absolute_difference_as_percent_of_the_mean_size": 30.2, "mean_absolute_difference_in_changes_between_members_as_percent_of_their_mean_size": 11.6}}}]}